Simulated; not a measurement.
{"formula": "Cu2ZrSn2S5", "space_group": "C2/m", "property": "band gap under pressure", "method": {"name": "r²SCAN, from cells of slightly less and more volume with the shape and atoms relaxed, at 0 K", "program": "dft", "known_error": "In our tests of r²SCAN on nine mostly stiff crystals without moments, the gap's dE/d ln V was on average 1.0 eV from the measured one and its dE/dP 7 meV per GPa, though a soft crystal's error per GPa can be many times that."}, "notes": ["The slopes leave out spin–orbit coupling, which can change them.", "The remaining notes are on the crystal's structure and ground state.", "r²SCAN puts Cu's and Ag's filled d levels too high, so such a compound's gap is typically 0.6 to 1.1 eV too narrow, and can close."], "caution": "Some of these results are doubtful; see the notes after them.", "structure": {"cell": {"a": 13.517, "b": 3.817, "c": 9.175, "beta": 119.58}, "sites": [["Cu", "4i", 0.4596, 0, 0.7171], ["Zr", "2a", 0, 0, 0], ["Sn", "4i", 0.1786, 0, 0.6498], ["S", "2d", 0, 0.5, 0.5], ["S", "4i", 0.152, 0, 0.3252], ["S", "4i", 0.3819, 0, 0.0329]], "relaxed_in": "r²SCAN", "starting_structure": "a calculated one, made by putting other elements into a structure from the Materials Project or the Crystallography Open Database and relaxing it with the learned potential PET-OMat"}, "values": {"gap_slope_with_pressure_meV_per_GPa": -19.4, "gap_slope_with_log_volume_eV": 0.76, "least_direct_gap_slope_with_log_volume_eV": 3.86, "hydrostatic_bulk_modulus_GPa": 39.1}, "ground_state": {"method": "r²SCAN", "program": "dft", "energy_above_hull_meV_per_atom": 52, "band_gap_eV": 0.36, "band_gap_with_spin_orbit_eV": 0.34, "magnetic_order": "none"}, "notes_on_the_results": {"notes": ["With 1% less and more volume (steps of 0.01 in ln V), and the shape and atoms relaxed, the pressure changes by +0.40 and −0.39 GPa, which is a bulk modulus of 39.1 GPa. Each 1% of volume changes a by 0.59%, b by 0.15% and c by 0.44%, and the angles too.", "The r²SCAN gap changes by −7 meV when squeezed and by +8 meV when stretched, so dE/d ln V is 0.76 eV and dE/dP is −19.4 meV per GPa.", "The least direct gap changes by −39 meV when squeezed and by +38 meV when stretched, so its dE/d ln V is 3.86 eV and its dE/dP is −98.6 meV per GPa.", "A slope of under 1 eV in the volume is within the method's error, so even its sign is unsure."]}, "run_times": {"this_property": ["r²SCAN relaxation in a fixed cell, 9 runs (10 atoms, 200 k-points): from 8 s (3 steps) to 22 s (5 steps) on 16 vCPUs (AMD EPYC), summing to 2.1 min.", "r²SCAN single point with band energies, 3 runs (10 atoms, 108 k-points, bands at 63 k-points): 13 to 24 s each on 4 vCPUs (AMD EPYC), summing to 50 s.", "Together these used 37 vCPU-minutes."]}}